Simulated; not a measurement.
{"formula": "CdZnTeSe", "space_group": "Cc", "property": "Seebeck coefficient against doping and temperature", "of": {"carriers": "electrons"}, "method": {"name": "Boltzmann equation at a constant relaxation time, on HSE06's bands with spin–orbit coupling, as our own script fitted them to its levels and r²SCAN's", "program": "The DFT code and BoltzTraP2 26.3.1", "known_error": "In our only tests with gaps over 1 eV in r²SCAN, on three oxides and TiCoSb, whose gaps reach 2.2 eV, it fell short of all 14 measured coefficients, typically by a third."}, "notes": ["BoltzTraP2 interpolated the bands from 234 k-points that symmetry leaves distinct, and misses further points near the edges by about 1 meV.", "Each mass is that of one parabolic band with as many electrons and the same conductivity or Seebeck coefficient.", "The values without an axis are for grains of all orientations side by side. In so low a symmetry the axes are the conductivity's principal ones, which are found anew at each doping and temperature.", "While one sign of carrier conducts, the coefficient depends on how the relaxation time changes with energy, and not on its length. The second set of values has scattering in proportion to the density of states, which in doped crystals missed measurements by more, nearly always falling short, and sometimes had the wrong sign.", "The highest power factor is sought among the dopings of 10¹⁷ to 10²¹ per cm³ that give the coefficient the carriers' own sign, and leave the Fermi level within 0.5 eV of the gap.", "Doping only moves the Fermi level in the static crystal's bands, which is crude at 10²¹ per cm³. Phonon drag and polarons are left out, and whether the crystal can be so doped or so heated isn't calculated.", "The remaining notes are on the crystal's structure and ground state.", "The gap in r²SCAN+rVV10 is typically 20 to 30% too narrow, by our tests.", "With spin–orbit coupling a gap in r²SCAN+rVV10 is usually too narrow, so it needn't be nearer the real one than the gap without."], "caution": "Some of these results are doubtful; see the notes after them.", "structure": {"cell": {"a": 8.637, "b": 8.634, "c": 7.363, "beta": 125.16}, "sites": [["Cd", "4a", 0, 0.1352, 0], ["Zn", "4a", 0.023, 0.3875, 0.4997], ["Te", "4a", 0.1517, 0.1377, 0.7501], ["Se", "4a", 0.1255, 0.3885, 0.2497]], "relaxed_in": "r²SCAN+rVV10", "starting_structure": "a calculated one from the Open Quantum Materials Database"}, "values": {"net_doping_per_cm3": [1e+18, 1e+19, 1e+20, 1e+21], "seebeck_coefficient_microvolt_per_K": {"300 K": [-221, -74, null, null], "600 K": [-309, -135, null, null], "900 K": [-365, -181, -61, null]}, "seebeck_coefficient_with_scattering_by_density_of_states_microvolt_per_K": {"300 K": [-172, -42, null, null], "600 K": [-254, -87, null, null], "900 K": [-305, -124, -15, null]}, "seebeck_coefficient_by_axis_microvolt_per_K": {"best conducting": {"300 K": [-220, -74, null, null], "600 K": [-309, -134, null, null], "900 K": [-364, -181, -62, null]}, "second": {"300 K": [-221, -75, null, null], "600 K": [-310, -135, null, null], "900 K": [-366, -182, -62, null]}, "third": {"300 K": [-221, -75, null, null], "600 K": [-310, -135, null, null], "900 K": [-366, -182, -60, null]}}, "conductivity_over_relaxation_time_1e18_per_ohm_m_s": {"300 K": [0.23, 2.1, null, null], "600 K": [0.22, 2.0, null, null], "900 K": [0.2, 1.9, 14, null]}, "conductivity_over_relaxation_time_by_axis_1e18_per_ohm_m_s": {"best conducting": {"300 K": [0.24, 2.1, null, null], "600 K": [0.22, 2.0, null, null], "900 K": [0.2, 1.9, 14, null]}, "second": {"300 K": [0.23, 2.1, null, null], "600 K": [0.21, 2.0, null, null], "900 K": [0.2, 1.9, 14, null]}, "third": {"300 K": [0.23, 2.1, null, null], "600 K": [0.21, 2.0, null, null], "900 K": [0.2, 1.9, 13, null]}}, "undoped_seebeck_coefficient_microvolt_per_K": {"900 K": -623}, "undoped_seebeck_coefficient_with_scattering_by_density_of_states_microvolt_per_K": {"900 K": -900}, "undoped_seebeck_coefficient_by_axis_microvolt_per_K": {"best conducting": {"900 K": -539}, "second": {"900 K": -648}, "third": {"900 K": -693}}, "undoped_conductivity_over_relaxation_time_1e18_per_ohm_m_s": {"900 K": 0.00018}, "undoped_conductivity_over_relaxation_time_by_axis_1e18_per_ohm_m_s": {"best conducting": {"900 K": 0.00019}, "second": {"900 K": 0.00017}, "third": {"900 K": 0.00017}}, "undoped_carriers_of_each_sign_per_cm3": {"900 K": 740000000000000.0}, "fermi_level_above_the_conduction_band_bottom_eV": {"300 K": [0.01, 0.13, null, null], "600 K": [-0.05, 0.11, null, null], "900 K": [-0.13, 0.08, 0.49, null]}, "conductivity_mass_in_electron_masses": {"300 K": [0.12, 0.13, null, null], "600 K": [0.13, 0.14, null, null], "900 K": [0.14, 0.15, 0.21, null]}, "seebeck_mass_in_electron_masses": {"300 K": [0.11, 0.12, null, null], "600 K": [0.12, 0.12, null, null], "900 K": [0.12, 0.13, 0.15, null]}, "highest_power_factor_over_relaxation_time_1e10_W_per_m_K2_s": {"300 K": 1.3, "600 K": 3.7, "900 K": 6.5}, "doping_at_that_power_factor_per_cm3": {"300 K": 3e+18, "600 K": 1e+19, "900 K": 2e+19}, "seebeck_coefficient_at_that_power_factor_microvolt_per_K": {"300 K": -137, "600 K": -135, "900 K": -138}, "gap_of_these_bands_eV": 1.6}, "ground_state": {"method": "r²SCAN+rVV10", "program": "dft", "energy_above_hull_meV_per_atom": 35, "magnetic_order": "none"}, "notes_on_the_results": {"notes": ["The bands are r²SCAN's, corrected by a fit to HSE06's own levels at 38 k-points. Near the edges the fit misses a point that is left out of it by about 1 meV, on average.", "The bands have a gap of 1.60 eV, against a gap of 1.18 eV in r²SCAN with spin–orbit coupling.", "Within 0.3 eV of their bottom, the conduction bands have minima at Γ (one valley).", "The undoped values hang on the gap, and the coefficient above all on the assumption that electrons and holes have the same relaxation time. At 900 K they hold only for a perfect crystal, since a real one's defects can outnumber so few carriers. At 900 K the coefficient can be tens of μV/K off, since the sums count no state over 18 kT from the Fermi level. At 300 and 600 K the gap is too wide for the sums to give them.", "A null Seebeck coefficient at one doping is where the Fermi level would lie over 0.5 eV beyond the gap, which wasn't calculated."]}, "run_times": {"this_property": ["r²SCAN single point, 2 runs (8 atoms): 11 s (45 k-points) and 23 s (180 k-points) on 4 vCPUs (AMD EPYC).", "r²SCAN single point with band energies, 2 runs (8 atoms, 45 k-points): 10 s (bands at 5 k-points) and 28 s (bands at 106 k-points) on 4 vCPUs (AMD EPYC).", "r²SCAN+SOC single point with band energies, 6 runs (8 atoms, 45 k-points): from 10 s (bands at 8 k-points) to 41 s (bands at 93 k-points) on 16 vCPUs (AMD EPYC), summing to 2.3 min.", "Gaussian-process model of a hybrid's correction to the bands, 3 runs: 1 to 2 s each on 4 vCPUs (Intel Xeon), summing to 4 s.", "HSE06+SOC single point with band energies, 2 runs (8 atoms, 16 k-points, light settings): 2.5 min (bands at 12 k-points) and 2.9 min (bands at 18 k-points) on 16 vCPUs (AMD EPYC).", "BoltzTraP2, band interpolation and Boltzmann transport (8 atoms, 8 bands, 234 irreducible k-points): 14 s on 4 vCPUs (Intel Xeon).", "BoltzTraP2, band interpolation and search for valleys (8 atoms, 8 bands, 234 irreducible k-points): 12 s on 4 vCPUs (Intel Xeon).", "Together these used 2.2 vCPU-hours."]}}